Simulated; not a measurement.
{"formula": "BaSr2TiO5", "space_group": "Immm", "property": "surface energy and band edges", "of": {"face": "(1 0 0)", "termination": "BaSr2TiO5, with BaSr2TiO5 at 1.94 Å beneath it as cut"}, "method": {"name": "r²SCAN on a slab, with HSE06 for the band edges that are marked so", "program": "dft", "known_error": "In our tests on ten faces, ionisation energies were on average 0.4 eV off in HSE06 and 0.8 in r²SCAN, and up to 1.1 and 1.7 too low (MgO), and seven faces' affinities 0.3 and 0.4 eV off on average, and up to 0.9 and 1.2; the surface energy is untested."}, "notes": ["The band edges are the crystal's own, and leave out the face's states in the gap.", "The cut breaks 11.4 Ba–O (2.91 Å), 11.4 Sr–O (2.60 Å) and 2.8 Ti–O (1.94 Å) bonds per nm², for the two new faces together.", "The slab is bare and stoichiometric. A learned potential (PET-OMat) chose its cut and starting positions, from which r²SCAN relaxed it, with its middle held. A reconstruction may have been missed.", "The remaining notes are on the crystal's structure and ground state.", "In a wide-gap oxide of Ti, V, Nb, Ta, Mo or W, the gap in r²SCAN is typically 0 to 15% below the measured edge of absorption, by our tests."], "caution": "Some of these results are doubtful; see the notes after them.", "structure": {"cell": {"a": 3.878, "b": 5.987, "c": 11.74}, "sites": [["Ba", "2a", 0, 0, 0], ["Sr", "4j", 0.5, 0, 0.2863], ["Ti", "2c", 0.5, 0.5, 0], ["O", "2d", 0.5, 0, 0.5], ["O", "8l", 0, 0.2309, 0.376]], "relaxed_in": "r²SCAN", "starting_structure": "a calculated one from the Alexandria database", "slab": {"atoms": 81, "thickness_A": 17.5, "surface_cell": {"a": 5.99, "b": 11.74, "gamma": 90.0}}}, "values": {"surface_energy_J_per_m2": 1.07, "ionisation_energy_eV": 3.97, "electron_affinity_eV": 0.79, "ionisation_energy_hse06_eV": 4.62, "electron_affinity_hse06_eV": 0.3, "gap_at_face_eV": 2.44, "filled_surface_states_above_valence_top_eV": 0.53, "empty_surface_states_below_conduction_bottom_eV": 0.21, "tensile_surface_stress_averaged_over_directions_N_per_m": 1.0, "outer_atoms_move_out_from_slab_middle_A": {"Ti": -0.18, "O": {"least": -0.16, "greatest": 0.14}, "Sr": 0.06, "Ba": -0.35}}, "ground_state": {"method": "r²SCAN", "program": "dft", "energy_above_hull_meV_per_atom": 29, "magnetic_order": "none"}, "notes_on_the_results": {"notes": ["The lowest of the face's empty states lies only 0.99 eV under the vacuum level, and so may reach well outside the face."]}, "run_times": {"this_property": ["The learned potential PET-OMat, first guess at the structure, which DFT may not use (9 atoms): 12 s on 4 vCPUs (AMD EPYC).", "The learned potential PET-OMat, screening and relaxations of candidate slabs, 4 runs (at most 128 atoms): from 62 s (1 face) to 6.0 min (14 faces) on 16 vCPUs, summing to 9.4 min.", "r²SCAN relaxation in a fixed cell, 6 runs (cell with vacuum): from 19 s (27 atoms, 15 k-points, 7 steps) to 60 s (81 atoms, 6 k-points, 8 steps) on 16 vCPUs (Intel Xeon), summing to 4.2 min.", "r²SCAN single point, 5 runs (cell with vacuum): from 14 s (36 atoms, 24 k-points) to 86 s (72 atoms, 12 k-points) on 16 vCPUs (Intel Xeon), summing to 4.1 min.", "r²SCAN single point, 7 runs: from 26 s (9 atoms, 144 k-points) to 84 s (54 atoms, 6 k-points, cell with vacuum) on 4 vCPUs (Intel Xeon), summing to 5.8 min.", "r²SCAN single point with band energies, 3 runs (cell with vacuum): from 58 s (36 atoms, 24 k-points, bands at 33 k-points) to 2.7 min (72 atoms, 12 k-points, bands at 21 k-points) on 16 vCPUs (Intel Xeon), summing to 5.3 min.", "r²SCAN single point with band energies (9 atoms, 48 k-points, bands at 1 k-point): 7 s on 4 vCPUs (Intel Xeon).", "HSE06 single point with band energies (9 atoms, 48 k-points, bands at 3 k-points): 11 s on 16 vCPUs (Intel Xeon).", "HSE06 single point, 3 runs (cell with vacuum): from 38 s (27 atoms, 12 k-points) to 3.2 min (54 atoms, 6 k-points) on 16 vCPUs (Intel Xeon), summing to 6.0 min.", "Together these used 8.2 vCPU-hours.", "These runs were for 3 cuts of its faces together."]}}